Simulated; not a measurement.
{"formula": "FeCo", "space_group": "Fd-3m", "property": "plasma frequency and Fermi velocity", "method": {"name": "r²SCAN", "program": "The DFT code and BoltzTraP2 26.3.1", "known_error": "In our tests on 28 metals, its plasma frequencies missed the measured ones by 13% in the median and were mostly too high, most of all in the magnets Fe and FeSn, at 1.7 and 2.6 times the measured."}, "notes": ["BoltzTraP2 interpolated the bands from 145 irreducible k-points. The sums over the Fermi surface are at 300 K, without spin–orbit coupling. The plasma frequency is Drude's, unscreened. All electrons are taken to have one mean free path λ, which isn't calculated. Correlations that make electrons heavier are left out.", "These are the figures of the magnetic order that is given, and can change much with that order.", "The remaining notes are on the crystal's structure and ground state.", "r²SCAN puts the magnetic metals Cr, Fe and Co too low in energy beside many of their compounds, so one that has been made can seem unstable, most of all where that element is among its competing phases.", "r²SCAN can give a metal moments that are too large, or that the real one lacks, and can choose the wrong order."], "structure": {"origin_choice": 2, "cell": {"a": 5.663}, "sites": [["Fe", "8a", 0.125, 0.125, 0.125], ["Co", "8b", 0.375, 0.375, 0.375]], "relaxed_in": "r²SCAN", "starting_structure": "an ordered model of a disordered alloy, made by putting other elements into a structure from the Materials Project or the Crystallography Open Database and relaxing it with the learned potential PET-OMat"}, "values": {"plasma_frequency_eV": 7.24, "rms_fermi_velocity_1e5_m_per_s": 5.73, "resistivity_times_mean_free_path_1e-16_ohm_m2": 7.22, "spin_polarisation_of_current_percent": 64}, "ground_state": {"method": "r²SCAN", "program": "dft", "energy_above_hull_meV_per_atom": 120, "magnetic_order": "ferromagnetic"}, "notes_on_the_results": {"notes": ["The mean plasma frequency is 6.55 eV for the majority spin and 3.09 eV for the minority spin, which add in squares. In these sums the two spins have 0.13 and 0.56 states per eV and atom, with root-mean-square velocities of 11.9 and 2.72 × 10⁵ m/s. With one relaxation time, the current's spin polarisation is 64%, in favour of the majority spin.", "The remaining notes are on the crystal's structure and ground state.", "The crystal lies 120 meV per atom above another structure of this formula, a measured one (COD 9004229) in space group Pm-3m."]}, "run_times": {"this_property": ["r²SCAN single point with band energies, 3 runs (4 atoms, 17×17×17 k-mesh, spin-polarised): from 14 s (bands at 72 k-points) to 19 s (bands at 320 k-points) on 4 vCPUs (AMD EPYC), summing to 47 s.", "BoltzTraP2, band interpolation and Boltzmann transport, 2 runs (4 atoms, 8 bands): 16 s (72 irreducible k-points) and 19 s (145 irreducible k-points) on 4 vCPUs (Intel Xeon).", "Together these used 5.5 vCPU-minutes."]}}